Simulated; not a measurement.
{"formula": "Ge(SeO3)2", "space_group": "P2_1/c", "property": "doping limits", "method": {"name": "r²SCAN supercells of the charged native defects, at one k-point, corrected for their size, and set against HSE06's band edges", "program": "VASP 6.6.1, with our DFT code for the band edges and the permittivity, and pydefect 0.10.1 for the correction", "known_error": "Where two crystals' limits differed by 0.75 eV or more, the one with the lower value had reached the higher measured carrier density in 26 of 26 p-type pairs, mostly against three oxides, and 36 of 47 n-type ones, and in wide gaps the limits can be too hopeful by 0.7 eV or more."}, "notes": ["The limits are from vacancies of Ge, Se and O; the vacancy of a whole SeO₃ ion; interstitial Ge, Se and O; the antisites O on Se, O on Ge, Se on O, Se on Ge, Ge on O and Ge on Se. Net charges are in brackets, with any spin. With its electrons paired, each is taken at its usual charges, or, if it has none, at growing charges of both signs, up to one that is too great for it, and beyond 4 only as far as its ions' full charges lead. Unpaired electrons are tried where one of those states has a level for them. A listed state needn't be the defect's stable one anywhere in the gap, and at a high charge may include carriers that the host traps beside it. No molecular ion was calculated as an interstitial. The supercell has 72 atoms, and its images lie 10.1 Å apart. There, at one mean-value k-point, away from Γ, VASP relaxed 139 defect structures with PBEsol, and then, with r²SCAN, each defect's best at each charge that it held. A relaxation stops, often at its first step in the second functional, once it is predicted to gain under 4 meV more in the first or 8 meV in the second, and that gain is counted. One that runs out of steps may have up to 50 meV left. The size correction (after Kumagai and Oba) uses a static permittivity of 6.4 to 8.9 by axis.", "A limit is the Fermi level at which the first of these native defects costs nothing, and says nothing of whether a dopant dissolves or is shallow.", "The remaining notes are on the crystal's structure and ground state.", "The gap in r²SCAN is typically 20 to 30% too narrow, by our tests."], "caution": "Some of these results are doubtful; see the notes after them.", "values": {"host_band_gap_eV": 5.83, "p_type_limit_above_valence_band_eV": 1.11, "n_type_limit_below_conduction_band_eV": 1.26, "growth_for_these_limits": "the best for each doping"}, "structure": {"cell": {"a": 5.067, "b": 6.879, "c": 8.83, "beta": 124.1}, "sites": [["Ge", "2a", 0, 0, 0], ["Se", "4e", 0.3106, 0.1727, 0.7964], ["O", "4e", 0.1951, 0.0891, 0.242], ["O", "4e", 0.2882, 0.7128, 0.5872], ["O", "4e", 0.2839, 0.1604, 0.9828]], "relaxed_in": "r²SCAN", "starting_structure": "a calculated one from the Materials Project"}, "ground_state": {"method": "r²SCAN", "program": "our DFT code", "energy_above_hull_meV_per_atom": 0, "magnetic_order": "none"}, "notes_on_the_results": {"notes": ["Aligned by the mean electrostatic potential, HSE06's valence-band top lies 0.70 eV below r²SCAN's, and its conduction-band bottom 0.43 eV above r²SCAN's, whose gap is 4.70 eV with the supercell's settings. The chemical potentials are bounded by the crystal's competing phases, calculated in our DFT code with r²SCAN at 0 K, and by O₂ at 1000 K and 1 bar, with free energies from CODATA and the NIST-JANAF tables. Any lower form of its own formula is ignored.", "p-type limit: 1.11 eV, counted from the valence-band top into the gap. With the Fermi level there, the O vacancy (2+) costs nothing. This is in the growth that favours p-type doping most, with chemical potentials, counted from the elements at 0 K, of −3.25 eV for Ge, −0.13 eV for Se and −1.10 eV for O, in equilibrium with O₂ gas at 1000 K and 1 bar and solid GeO₂ from the Materials Project.", "In that growth, with the Fermi level at the valence-band top, the formation energies, in the order in which the donors would pin it, are −2.23 eV for the O vacancy (2+), −1.69 eV for the SeO₃ vacancy (2+), −1.58 eV for Se on Ge (2+), −2.04 eV for interstitial Se (3+, spin 1/2), −2.72 eV for interstitial Se (4+), −3.38 eV for Se on O (5+, spin 1/2), −3.97 eV for Se on O (6+), −2.64 eV for Se on O (4+), −2.01 eV for Ge on O (4+), −0.49 eV for the O vacancy (+, spin 1/2), −1.95 eV for Ge on O (5+, spin 1/2), −0.77 eV for Se on O (2+), −1.52 eV for interstitial Ge (4+), −1.09 eV for Ge on O (3+, spin 1/2), −1.08 eV for Se on O (3+, spin 1/2), −1.36 eV for Ge on O (6+), −0.61 eV for interstitial Ge (3+, spin 1/2), −0.39 eV for interstitial Ge (2+), 0.16 eV for Se on Ge (+, spin 1/2), 0.68 eV for Ge on O (2+), 1.35 eV for Se on O (+, spin 1/2), 6.20 eV for O on Ge (4+), 1.61 eV for the SeO₃ vacancy (+, spin 1/2), 5.99 eV for O on Ge (3+, spin 1/2), 2.14 eV for interstitial Ge (+, spin 1/2), 7.53 eV for O on Ge (2+, spin 1), 4.11 eV for Ge on O (+, spin 1/2), 6.37 eV for O on Se (+, spin 1/2) and 8.13 eV for O on Ge (+, spin 3/2). Where a defect costs more at a greater charge, by these energies it never takes that charge with the Fermi level in the gap. For a lower form of Ge on O (6+) there is only a rough estimate from PBEsol, by which it would pin the Fermi level later. Around the O vacancy (2+), its nearest Se (at first 1.73 Å away) moves about 0.85 Å outwards, and its nearest Ge (at first 1.89 Å away) moves about 0.25 Å outwards.", "n-type limit: 1.26 eV, counted from the conduction-band bottom into the gap. With the Fermi level there, the Ge vacancy (4−) costs nothing. This is in the growth that favours n-type doping most, with chemical potentials, counted from the elements at 0 K, of −3.12 eV for Ge, 0.00 eV for Se and −1.16 eV for O, in equilibrium with elemental Se and solid GeO₂ from the Materials Project.", "In that growth, with the Fermi level at the conduction-band bottom, the formation energies, in the order in which the acceptors would pin it, are −5.02 eV for the Ge vacancy (4−), −1.94 eV for interstitial O (2−), −2.47 eV for the Ge vacancy (3−, spin 1/2), −2.59 eV for the Se vacancy (4−), −1.15 eV for Ge on Se (2−), −3.36 eV for O on Ge (6−), −2.07 eV for O on Ge (4−), −2.51 eV for O on Ge (5−, spin 1/2), −2.01 eV for O on Se (5−, spin 1/2), −1.56 eV for Se on O (4−), −1.09 eV for the Se vacancy (3−, spin 1/2), −1.87 eV for O on Se (6−), −0.92 eV for Se on O (3−, spin 1/2), −0.73 eV for O on Ge (3−, spin 1/2), −0.49 eV for Se on O (2−), 0.00 eV for Ge on Se (−, spin 1/2), 0.50 eV for O on Se (4−), 0.96 eV for O on Se (3−, spin 1/2), 0.45 eV for interstitial O (−, spin 1/2), 1.46 eV for O on Se (2−), 1.64 eV for O on Ge (2−), 1.02 eV for Se on O (−, spin 1/2), 3.47 eV for Ge on O (3−, spin 1/2), 3.61 eV for Ge on O (2−), 3.94 eV for O on Se (−, spin 1/2), 5.07 eV for O on Ge (−, spin 1/2) and 5.36 eV for Ge on O (−, spin 1/2). Where a defect costs more at a greater charge, by these energies it never takes that charge with the Fermi level in the gap. For Ge on O (4−) there is only a rough estimate from PBEsol, by which it would pin the Fermi level later. Around the Ge vacancy (4−), its 6 nearest O (at first 1.89 Å away) move about 0.35 Å outwards.", "HSE06 often falls short in a gap this wide. DD-RSH-CAM, a hybrid whose exact exchange follows the crystal's screening in r²SCAN, puts the band edges 7.8 eV apart, by our DFT code and without spin–orbit coupling. In oxides that is often 0.5 eV or more too wide. With its edges in place of HSE06's, the same defects would give a p-type limit of 2.29 eV and an n-type limit of 2.06 eV. In our tests on four oxides and nitrides, published n-type limits lay within about 0.2 eV of DD-RSH-CAM's, and three p-type ones between the two hybrids'.", "Interstitial Se (6+), interstitial Se (5+) and O on Se (2+) are left out, since each doesn't hold that charge here, and takes electrons from the valence band or from distant atoms. Whether a defect holds a charge was tested only in PBEsol or r²SCAN, so a state that is left out might be held with the Fermi level between r²SCAN's band edge and HSE06's."]}, "run_times": {"this_property": ["Our DFT code, r²SCAN single point (18 atoms, 40 k-points): 8 s on 4 vCPUs (AMD EPYC).", "Our DFT code, HSE06 single point with band energies (18 atoms, 24 k-points, bands at 5 k-points): 74 s on 16 vCPUs (AMD EPYC).", "Our DFT code, r²SCAN single point with band energies (18 atoms, 72 k-points, bands at 4 k-points): 12 s on 4 vCPUs (AMD EPYC).", "Our DFT code, r²SCAN DFPT Γ-point phonons, permittivity and Born charges with their ground state (18 atoms, 40 k-points, further k-points of its own for the field's response): 30 s on 16 vCPUs (AMD EPYC).", "pydefect, finite-size charge corrections, 200 runs: 2 to 7 s each on 4 vCPUs, summing to 9.3 min.", "Our DFT code, r²SCAN DFPT permittivity and Born charges with their ground state (18 atoms, 40 k-points, further k-points of its own for the field's response): 12 s on 16 vCPUs (AMD EPYC).", "Our DFT code, RPA@r²SCAN dielectric matrix at one q-point with its ground state (18 atoms, 2 k-points, 1,063 empty bands, 150 eV screening cutoff): 24 s on 16 vCPUs (AMD EPYC).", "Our DFT code, DD-RSH-CAM single point (18 atoms, 24 k-points): 55 s on 16 vCPUs (Intel Xeon).", "Our DFT code, DD-RSH-CAM's screened stand-in single point with band energies (18 atoms, 24 k-points, bands at 5 k-points): 84 s on 16 vCPUs (AMD EPYC).", "Its runs, timed or not, include those on the perfect crystal, and any on an element, but not those behind its hull of competing phases."]}}